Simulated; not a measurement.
{"formula": "Gd3VO5(OH)3", "space_group": "P2_1/m", "property": "orbital make-up of the electronic states", "method": {"name": "r²SCAN+U (U = 1 eV on V), with Löwdin's projections of the states", "program": "our DFT code", "known_error": "In our tests on eleven compounds of Cr to Ni, VASP's U, which acts on other orbitals than our DFT code's, gave the d states 1 to 9 points more of the valence edge, in one made the lowest empty state another band's, and moved the d states' centre up by up to 0.4 eV and the anion's p down by up to 0.6 in the five where those were compared, while another choice of orbitals often changes a share by 10 to 60% of itself."}, "notes": ["Our DFT code projects the states on free atoms' orbitals, made orthogonal by Löwdin's method, and our own script averages over energy, so counts and shares are approximate.", "A shell's centre is the mean energy of the middle 80% of its filled states, over all its element's atoms, and its marks are the means around their 10% and 90% points. Its count includes its share of the bonds, so a formally empty shell has one too.", "What a shell has below the lowest energy that is counted, as in the 2s bands of N, O and F, is left out, so its count can be short.", "r²SCAN puts Gd's filled 4f states about 3 eV too high, and its empty ones too low.", "Energies are from the valence-band top, and states are counted down to −12 eV. A shell may have gaps between its marks, so its centre is a mean and needn't be a level. Weight in a distant band can pull a mark far out, and the centre too.", "The U lowers the filled states of the shell that it acts on and raises the empty ones, so these figures depend on its size.", "The shares of the highest filled and the lowest empty state are means over any states that are degenerate with them. Those within 0.3 eV can differ, since a flatter band nearby can outweigh that state.", "The rest of the states lies in shells that aren't named, such as most elements' outer s, or in no orbital, as between the atoms. Most metals' empty p shells aren't projected on, so their neighbours' counts and shares take in part of that weight.", "The d shell of Gd is wide enough to take in part of the neighbours' states, so its weight in the filled states can be too high.", "These states are calculated without spin–orbit coupling, which would split Gd 4f.", "The remaining notes are on the crystal's structure and ground state.", "In our tests on oxides, the gap in r²SCAN with a U missed measured ones by 0.5 eV on average, and was about as often too wide as too narrow.", "r²SCAN+U can choose the wrong magnetic order, or give one to a crystal that really has none."], "caution": "The crystal's structure or ground state is in some doubt; see the notes after the results.", "structure": {"cell": {"a": 5.579, "b": 10.378, "c": 6.027, "beta": 104.98}, "sites": [["Gd", "2e", 0.2289, 0.25, 0.2022], ["Gd", "4f", 0.3131, 0.0406, 0.696], ["V", "2e", 0.8122, 0.25, 0.5364], ["O", "2e", 0.4402, 0.25, 0.8979], ["O", "2e", 0.9366, 0.25, 0.8254], ["O", "4f", 0.006, 0.6257, 0.5983], ["O", "4f", 0.2704, 0.0205, 0.0663], ["O", "4f", 0.4575, 0.6308, 0.5396], ["H", "2e", 0.6176, 0.25, 0.9141], ["H", "4f", 0.1567, 0.5438, 0.0941]], "relaxed_in": "r²SCAN+U (U = 1 eV on V)", "starting_structure": "a guess, made by putting other elements into another crystal's structure, and relaxing or resizing it with learned potentials"}, "values": {"filled_shells": {"Gd 5d": {"electrons_per_atom": 1.2, "centre_eV": -4.33, "lower_mark_eV": -6.5, "upper_mark_eV": -2.7}, "Gd 4f": {"electrons_per_atom": 7.1, "centre_eV": -3.9, "lower_mark_eV": -4.4, "upper_mark_eV": -3.2}, "V 3d": {"electrons_per_atom": 3.0, "centre_eV": -3.7, "lower_mark_eV": -5.4, "upper_mark_eV": -0.1}, "O 2p": {"electrons_per_atom": 4.9, "centre_eV": -3.92, "lower_mark_eV": -6.4, "upper_mark_eV": -2.4}, "H 1s": {"electrons_per_atom": 0.3, "centre_eV": -7.27, "lower_mark_eV": -7.7, "upper_mark_eV": -5.9}}, "shares_within_0.3_eV_of_the_valence_band_top_percent": {"V 3d": 72, "O 2p": 22, "Gd 5d": 3, "Gd 4f": 1, "the rest": 2}, "shares_within_0.3_eV_of_the_conduction_band_bottom_percent": {"V 3d": 67, "O 2p": 20, "Gd 5d": 6, "Gd 4f": 3, "H 1s": 1, "the rest": 3}, "shares_of_the_highest_filled_state_percent": {"V 3d": 71, "O 2p": 23, "Gd 5d": 3, "Gd 4f": 1, "the rest": 2}, "shares_of_the_lowest_empty_state_percent": {"V 3d": 68, "O 2p": 15, "Gd 5d": 10, "Gd 4f": 2, "H 1s": 1, "the rest": 4}}, "ground_state": {"method": "r²SCAN+U", "program": "our DFT code", "energy_above_hull_meV_per_atom": 0, "magnetic_order": "antiferromagnetic"}, "notes_on_the_results": {"notes": ["The remaining notes are on the crystal's structure and ground state.", "The electrons with a U may settle in several states, and this is the lowest that a search found in this cell."]}, "run_times": {"this_property": ["Our DFT code, r²SCAN+U single point with density of states (30 atoms, 75 k-points, 660-point k-mesh for the density of states, spin-polarised): 14 min on 16 vCPUs (Intel Xeon)."]}}